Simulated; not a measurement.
{"formula": "MoRh5In4", "space_group": "P4/mmm", "property": "electric field gradients and quadrupole couplings", "method": {"name": "r²SCAN", "program": "dft", "known_error": "In our tests on 74 crystals, 83 quadrupole couplings of various elements lay typically 10% from the measured ones, and within 25% four times in five, though small ones can be far off."}, "notes": ["The gradients are for atoms at rest. Vzz is the tensor's principal value of largest size. A coupling is the size of eQVzz/h, for the isotope's tabulated quadrupole moment Q (Stone, IAEA, INDC(NDS)-0833, 2021). A site's number counts its element's sites in the structure's order.", "Spin–orbit coupling is left out, which can move the gradients at and beside In. In our tests it moved some heavy elements' by next to nothing, and Bi's in Bi₂Se₃ by over half."], "caution": "Some of these results are doubtful; see the notes after them.", "structure": {"cell": {"a": 2.998, "c": 17.859}, "sites": [["Mo", "1a", 0, 0, 0], ["Rh", "1d", 0.5, 0.5, 0.5], ["Rh", "2h", 0.5, 0.5, 0.0964], ["Rh", "2h", 0.5, 0.5, 0.3003], ["In", "2g", 0, 0, 0.2], ["In", "2g", 0, 0, 0.4002]], "relaxed_in": "r²SCAN", "starting_structure": "a calculated one from the Alexandria database"}, "values": {"sites": {"Mo": {"Vzz_1e21_V_per_m2": 4.44, "asymmetry": 0.0, "isotope": "95Mo", "quadrupole_coupling_size_MHz": 2.36, "highest_NQR_line_MHz": 0.709}, "Rh1": {"Vzz_1e21_V_per_m2": 6.23, "asymmetry": 0.0}, "Rh2": {"Vzz_1e21_V_per_m2": -1.06, "asymmetry": 0.0}, "Rh3": {"Vzz_1e21_V_per_m2": 5.62, "asymmetry": 0.0}, "In1": {"Vzz_1e21_V_per_m2": -4.56, "asymmetry": 0.0, "Vzz_axis": "along c", "isotope": "115In", "quadrupole_coupling_size_MHz": 85.1, "highest_NQR_line_MHz": 14.2}, "In2": {"Vzz_1e21_V_per_m2": -3.79, "asymmetry": 0.0, "Vzz_axis": "along c", "isotope": "115In", "quadrupole_coupling_size_MHz": 70.8, "highest_NQR_line_MHz": 11.8}}}, "ground_state": {"method": "r²SCAN", "program": "dft", "energy_above_hull_meV_per_atom": 66, "magnetic_order": "none"}, "notes_on_the_results": {"notes": ["By Löwdin's projections, In1's p orbital along the axis of Vzz holds 0.79 electrons, and the two across it 0.69 each on average; In2's p orbital along the axis of Vzz holds 0.73 electrons, and the two across it 0.69 each on average. These counts move charge from anions to cations, so they compare only between sites with like neighbours, and to about 0.03 electron. In our tests an imbalance of under 0.2 electron followed the gradient poorly.", "At Mo, Rh1, Rh2 and Rh3, a coarser mesh of k-points may change the gradient by up to a quarter, or by 0.04 × 10²¹ V/m² where it is small."]}, "run_times": {"this_property": ["r²SCAN single point with electric field gradients (10 atoms, 2,400 k-points): 21 s on 16 vCPUs (Intel Xeon).", "r²SCAN single point with electric field gradients (10 atoms, 1,156 k-points): 52 s on 4 vCPUs (Intel Xeon).", "r²SCAN single point (10 atoms, 576 k-points): 50 s on 4 vCPUs (Intel Xeon).", "Together these used 12 vCPU-minutes."]}}